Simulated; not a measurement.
{"title": "Y dissolved in PtAl₂", "series": ["Guests in PtAl₂, on the Al site", "Guests in PtAl₂, on the Pt site", "Y in intermetallic compounds, on a host atom's site"], "method": "Plane-wave PAW DFT in our DFT code, in a neutral periodic cell of the ideal crystal, of fixed size, at 0 K, with no zero-point energy or spin–orbit coupling. The learned potential PET-OMat-S 1.0 proposed starting structures, and gives none of the values. r²SCAN relaxed them with quicker settings: a 2×2×2 k-mesh, a smearing of 0.2 eV, coarser grids, larger cores for a host's late metals, and plane waves that fade out around 390 eV. r²SCAN's energies are single points at those structures, on a 6×6×6 mesh (interpolated from a coarser one) with that cutoff at 570 eV and a search for lower electronic and magnetic states, and are extrapolated from a smearing of 0.1 eV to none. PBEsol, RPBE and optB86b-vdW gave single points on the coarse mesh, with spin only where r²SCAN has moments and with those structures stretched to each one's own lattice, and take r²SCAN's correction for the mesh.", "definitions": "A solution energy is that of putting one guest atom in the crystal, and is positive where that costs energy. The guest comes from hexagonal close-packed Y. A removed host atom goes to a reservoir at either of two limits. Each is where the host meets that pure element (face-centred cubic Pt; face-centred cubic Al) or, if that comes first, where the other element's vacancies cost nothing. Each method has its own limits, which are named as in r²SCAN. These are outer bounds, which ignore antisites, the host's other compounds and any that the guest would form. A relaxation volume is by how much the defect would swell a free crystal, from the cell's pressure. The strain energy is roughly what that swelling would take off the solution energy, and hasn't been taken off. A route's highest saddle includes the making of any vacancy, and so is its activation energy in equilibrium, along its easiest direction. Routes and sites that aren't listed aren't compared, and may be lower.", "known_errors": "These solution energies haven't been checked against measurements. In compounds, activation energies were on average 51% off the measured ones, and 9 of 10 were too high. That misses our mark for the values. In tests, a final mesh 1.6 times as dense moved 9 solution energies by 0.03 eV on average (0.9% of their size, and 0.06 eV at most). Cells of twice the size moved 15 solution energies by 0.05 eV on average (1.4% of their size, and 0.19 eV at most). VASP in our DFT code's place moved 9 solution energies by 0.01 eV on average (0.3% of their size, and 0.03 eV at most).", "doubts": ["Some of these results are doubtful; see the notes after them."], "host": {"name": "PtAl₂", "structure": "fluorite", "space_group": "Fm-3m (225)", "r²SCAN lattice constants, Å": [5.906, 5.906, 5.906], "r²SCAN bulk modulus, GPa": 141, "supercell": "96 sites, at least 11.81 Å from their images", "formation energy, eV per atom": {"r²SCAN": -0.97, "PBEsol": -0.87, "RPBE": -0.88, "optB86b-vdW": -0.88}, "r²SCAN mean Bader charges, e": {"Pt": -4.03, "Al": 2.02}, "r²SCAN chemical potentials, in eV from the pure elements'": {"Pt-rich": {"Pt": 0.0, "Al": -1.45}, "Al-rich": {"Pt": -2.9, "Al": 0.0}}}, "sites": {"on the Pt site": {"solution energy, eV": {"against pure Pt": {"r²SCAN": 3.46, "PBEsol": 3.15, "RPBE": 3.29, "optB86b-vdW": 3.31}, "Pt-rich": {"r²SCAN": 3.46, "PBEsol": 3.15, "RPBE": 3.29, "optB86b-vdW": 3.31}, "Al-rich": {"r²SCAN": 0.56, "PBEsol": 0.55, "RPBE": 0.65, "optB86b-vdW": 0.66}}, "agreement": "r²SCAN, PBEsol, RPBE and optB86b-vdW put its value against pure Pt from 3.15 to 3.46 eV, a spread of 9% of r²SCAN's value.", "in r²SCAN": {"guest's nearest atoms' distances, Å": {"Pt": [2.9, 2.9, 2.9], "Al": [2.95, 2.95, 2.95, 3.2, 3.46, 3.46, 3.46, 3.48, 3.48, 3.48]}, "guest's Bader charge, e": 1.6, "guest's Bader volume, Å³": 16.4, "guest's moment, μB": 0.0, "relaxation volume, Å³": 9.2, "those distances in the perfect crystal, Å": {"Al": [2.56, 2.56, 2.56, 2.56, 2.56, 2.56, 2.56, 2.56]}, "guest's distance from the site, Å": 1.79, "largest move of a host atom, Å": 2.43, "strain energy of the fixed cell, eV": 0.02, "atoms around the guest (x y z from it, Å)": "Pt 1.04 -1.92 -1.92; Pt -1.92 -1.92 1.04; Pt -1.92 1.04 -1.92; Al 2.82 -0.60 -0.60; Al -0.61 -0.60 2.82; Al -0.61 2.82 -0.60; Al -1.85 -1.85 -1.85; Al 2.42 2.42 -0.47; Al 2.42 -0.47 2.42; Al -0.47 2.42 2.42; Al -0.33 -0.33 -3.45; Al -0.33 -3.45 -0.33; Al -3.45 -0.33 -0.33"}}, "on the Al site": {"solution energy, eV": {"against pure Al": {"r²SCAN": 0.53, "PBEsol": 0.52, "RPBE": 0.49, "optB86b-vdW": 0.47}, "Pt-rich": {"r²SCAN": -0.92, "PBEsol": -0.78, "RPBE": -0.83, "optB86b-vdW": -0.85}, "Al-rich": {"r²SCAN": 0.53, "PBEsol": 0.52, "RPBE": 0.49, "optB86b-vdW": 0.47}}, "agreement": "r²SCAN, PBEsol, RPBE and optB86b-vdW put its value against pure Al from 0.47 to 0.53 eV, a spread of 11% of r²SCAN's value.", "in r²SCAN": {"guest's nearest atoms' distances, Å": {"Pt": [2.71, 2.71, 2.71, 2.71], "Al": [3.09, 3.09, 3.09, 3.09, 3.09, 3.09]}, "guest's Bader charge, e": 1.66, "guest's Bader volume, Å³": 14.6, "guest's moment, μB": 0.0, "relaxation volume, Å³": 15.0, "those distances in the perfect crystal, Å": {"Pt": [2.56, 2.56, 2.56, 2.56], "Al": [2.95, 2.95, 2.95, 2.95, 2.95, 2.95]}, "guest's distance from the site, Å": 0.0, "largest move of a host atom, Å": 0.15, "strain energy of the fixed cell, eV": 0.06, "atoms around the guest (x y z from it, Å)": "Pt 1.56 1.56 1.56; Pt -1.56 1.56 -1.56; Pt 1.56 -1.56 -1.56; Pt -1.56 -1.56 1.56; Al 0.00 0.00 -3.09; Al 0.00 -3.09 0.00; Al -3.09 0.00 0.00; Al 3.09 0.00 0.00; Al 0.00 3.09 0.00; Al 0.00 0.00 3.09"}}}, "compared": {"Pt-rich": {"lowest of these sites": {"r²SCAN": "Al site", "PBEsol": "Al site", "RPBE": "Al site", "optB86b-vdW": "Al site"}, "each route's highest saddle over the guest on its lowest site, eV": {"by Al vacancies": {"r²SCAN": 1.42, "PBEsol": 1.58, "RPBE": 1.15, "optB86b-vdW": 1.38}}}, "Al-rich": {"lowest of these sites": {"r²SCAN": "Al site", "PBEsol": "Al site", "RPBE": "Al site", "optB86b-vdW": "Al site"}, "each route's highest saddle over the guest on its lowest site, eV": {"by Al vacancies": {"r²SCAN": 2.87, "PBEsol": 2.88, "RPBE": 2.47, "optB86b-vdW": 2.71}}}}, "notes_on_the_results": {"doubts": ["In r²SCAN the guest and a vacancy on the Al sites still attract by 0.27 eV when 5.11 Å apart. If that comes from the cell's size, that site's solution, binding and activation energies are off by up to as much.", "The route by Al vacancies has doubts, which its own record lists."]}, "run_times": ["r²SCAN relaxation of the perfect supercell, in our DFT code (96 atoms): 54 s on 16 vCPUs (Intel Xeon).", "r²SCAN single points at the full cutoff, on the fine mesh with a search for lower electronic states, and on the coarse mesh, in our DFT code, 3 runs (96 atoms): 27 to 28 s each on one H100.", "single points in PBEsol, RPBE, optB86b-vdW, in our DFT code, 3 runs (96 atoms): 12 to 25 s each on one H100.", "relaxations of a reference crystal or molecule in each functional, in our DFT code, 8 runs (1 to 3 atoms): 6 to 21 s each on 8 vCPUs (AMD EPYC, Intel Xeon).", "a search for single sites' forms with the learned potential PET-OMat-S 1.0, which only proposes structures, 2 runs (96 atoms): 48 to 71 s each on 4 vCPUs (AMD EPYC).", "r²SCAN relaxations of one site, in our DFT code, 2 runs (96 atoms): 34 to 86 s each on 8 vCPUs (AMD EPYC 9755)."]}